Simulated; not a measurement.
{"material": "amorphous In₉₁W₉ oxide", "family": "amorphous oxide semiconductors", "design": {"base": "In", "second": "W", "second_percent": 9, "third": null, "third_percent": 0, "fourth": null, "fourth_percent": 0}, "nominal_atomic_percent": {"In": 34.54, "O": 62.05, "W": 3.42}, "method": "One cell of this glass, which learned potentials quenched from the melt and DFT then relaxed. One cell's values scatter about the glass's. Springs kept the hot anions from pairing. So fast a quench leaves more disorder than a real glass has, and the composition may really crystallise or unmix. VASP then calculated the cells in r²SCAN+rVV10 at one k-point, without spin. A cell counts as relaxed if no force is over 0.15 eV/Å. A learned potential proposes how the ions follow a strain or a field, and directions in which it slides are pinned. That can leave one cell's modulus a fifth too high. The moduli are Voigt's averages, an upper bound. Neighbours are counted within 1.32 times the cation's usual distance to its three nearest anions, and their means are over the cations. The mean bond length averages each kind of bond's median. The formation energy is from the elements' crystals and molecules, whose runs had their own cutoff and k-meshes, with no correction. The electrons' responses are plain r²SCAN's. ε∞ is from our DFT code, by perturbation theory on a 3×3×3 mesh, with the cells as VASP had relaxed them. The ions' part of κ is VASP's, with Born charges from a finite field at one k-point. The spectrum is VASP's, of independent electrons on a 3×3×3 mesh, with the empty bands raised by HSE06's shift. Tauc's line is fitted where α is 30,000 to 200,000 per cm, and no gap is given where it ends well below the cells' lowest transitions. The index is at 633 nm, from our DFT code's ε∞, with that spectrum's dispersion.", "check_against_measurements": {"summary": "Against measurements on dense films and bulk glasses of oxides and oxynitrides, this method's mean error, and its root-mean-square error in a change, were: density 1% low and 5% (45 cases); Young's modulus 18% low and 21% (29 cases); index 1% high and 3% (34 cases); dielectric constant κ 3% low and 37% (76 cases); Tauc gap 13% low and 23% (31 cases, and 1 with no value). Over amorphous materials of all sorts, they were 1% high and 2% for 50 bond lengths, and 1% high and 13% for 53 coordination numbers. No formation energy or thermal conductivity was compared. Those cases had ε∞ from VASP's finite field at one k-point, so the index and κ with our DFT code's ε∞ haven't been compared with measurements.", "properties": {"density": {"bar": "met", "least_change_taken_as_resolved": "12%"}, "Young's modulus": {"bar": "missed, with an error in a change of 21% (23% among films), against a bar of 11% and 64% for predicting no change", "least_change_taken_as_resolved": "26%"}, "refractive index": {"bar": "missed, with an error in a change of 4.1% among films, against a bar of 3.5% and 19% for predicting no change", "least_change_taken_as_resolved": "7%"}, "dielectric constant κ": {"bar": "missed, with an error in a change of 37% (45% among films), against a bar of 15% and 90% for predicting no change", "least_change_taken_as_resolved": "57%"}, "mean bond length": {"bar": "missed, with an error in a change of 2.7% among films, against a bar of 2% and 22% for predicting no change", "least_change_taken_as_resolved": "4%"}, "mean coordination number": {"bar": "missed, with an error in a change of 13% (15% among films), against a bar of 10% and 69% for predicting no change", "least_change_taken_as_resolved": "17%"}}}, "atoms_in_the_cell": {"In": 34, "O": 60, "W": 3}, "density_g_per_cm3": 6.917, "youngs_modulus_gpa": 104.923, "mean_coordination": 5.514, "mean_bond_length_angstrom": 2.121, "formation_energy_ev_per_atom": -1.837, "static_dielectric_constant": 15.719, "refractive_index": 2.167, "tauc_gap_ev": 2.53, "bulk_modulus_gpa": 94.154, "shear_modulus_gpa": 39.917, "electronic_dielectric_constant": 4.435, "hse06_gap_between_levels_at_gamma_ev": 2.426, "failures": [], "structure_from_the_learned_potential": {"cubic_cell_side_angstrom": 10.935, "positions_angstrom": {"In": [[3.226, 1.144, 0.796], [1.231, 2.051, 9.254], [1.054, 4.918, 4.3], [3.615, 2.28, 4.009], [7.377, 0.972, 8.633], [3.409, 3.53, 7.112], [9.021, 9.921, 6.084], [5.674, 8.736, 7.498], [8.859, 4.414, 2.172], [5.981, 5.452, 7.32], [6.931, 1.292, 5.518], [8.995, 7.179, 7.759], [1.038, 4.174, 0.651], [6.452, 1.309, 2.049], [3.346, 6.234, 9.575], [5.043, 3.151, 10.052], [8.633, 4.21, 9.606], [2.993, 7.112, 5.957], [0.972, 10.02, 0.741], [0.792, 9.02, 4.56], [7.757, 9.632, 10.709], [9.517, 1.573, 0.57], [8.869, 9.79, 2.852], [8.368, 6.814, 4.276], [0.845, 5.309, 7.911], [6.168, 4.291, 4.318], [0.562, 1.503, 3.121], [4.65, 9.112, 10.403], [0.979, 1.552, 6.141], [6.68, 6.546, 10.64], [1.424, 9.137, 7.947], [4.012, 4.897, 1.612], [2.266, 7.26, 2.326], [3.814, 0.46, 7.607]], "O": [[7.639, 8.412, 6.768], [2.097, 7.103, 8.065], [8.583, 5.608, 0.351], [8.848, 3.576, 7.557], [3.068, 3.271, 0.62], [5.221, 1.446, 0.405], [10.656, 3.105, 1.96], [10.433, 8.729, 7.142], [3.458, 6.817, 0.67], [9.341, 8.308, 1.238], [7.968, 2.671, 1.51], [10.192, 5.649, 6.537], [7.469, 5.78, 8.698], [5.579, 4.852, 0.287], [5.775, 1.032, 7.213], [0.096, 6.149, 0.935], [4.279, 4.256, 3.515], [5.141, 7.349, 9.239], [9.641, 8.511, 4.356], [4.419, 4.679, 8.594], [7.26, 5.494, 3.021], [1.973, 5.16, 2.371], [8.916, 0.31, 9.952], [9.826, 5.142, 4.005], [3.475, 2.078, 8.935], [1.534, 6.981, 4.366], [3.04, 10.039, 0.274], [7.008, 8.294, 3.532], [4.084, 7.872, 3.532], [10.359, 2.9, 5.444], [0.41, 8.515, 10.278], [8.542, 7.926, 9.782], [7.86, 3.159, 4.917], [10.239, 6.162, 9.221], [1.787, 4.804, 9.718], [1.603, 2.907, 4.332], [2.271, 5.108, 6.17], [1.134, 1.099, 0.118], [1.402, 0.343, 7.906], [7.764, 10.806, 1.471], [7.913, 10.765, 4.423], [7.67, 5.57, 5.823], [10.396, 0.125, 1.937], [6.252, 8.371, 0.626], [5.194, 10.401, 2.714], [5.282, 3.881, 6.158], [6.299, 10.048, 9.196], [3.171, 1.668, 6.012], [0.181, 0.151, 4.806], [2.273, 9.094, 5.985], [1.188, 3.159, 7.541], [3.738, 9.498, 8.342], [5.255, 9.71, 5.476], [7.035, 2.844, 9.467], [5.004, 7.046, 6.377], [8.519, 0.798, 6.912], [10.37, 3.12, 10.186], [2.585, 0.97, 2.752], [1.188, 8.955, 2.479], [5.713, 1.985, 3.876]], "W": [[9.156, 4.107, 5.917], [10.079, 7.271, 10.848], [5.402, 9.06, 3.821]]}}, "structure_relaxed_by_dft": {"cubic_cell_side_angstrom": 10.914, "positions_angstrom": {"In": [[3.234, 1.126, 0.806], [1.245, 2.039, 9.242], [1.06, 4.914, 4.303], [3.599, 2.28, 4.001], [7.363, 0.982, 8.612], [3.411, 3.501, 7.092], [9.005, 9.916, 6.053], [5.674, 8.703, 7.482], [8.844, 4.409, 2.181], [5.976, 5.423, 7.311], [6.898, 1.312, 5.508], [8.983, 7.158, 7.731], [1.055, 4.152, 0.659], [6.442, 1.309, 2.044], [3.357, 6.216, 9.557], [5.027, 3.134, 10.031], [8.635, 4.199, 9.582], [2.993, 7.106, 5.952], [0.963, 10.007, 0.752], [0.782, 9.0, 4.568], [7.744, 9.613, 10.667], [9.497, 1.571, 0.561], [8.836, 9.783, 2.837], [8.331, 6.818, 4.28], [0.86, 5.286, 7.9], [6.146, 4.295, 4.3], [0.546, 1.511, 3.13], [4.635, 9.078, 10.391], [0.962, 1.525, 6.147], [6.682, 6.528, 10.623], [1.408, 9.112, 7.96], [4.019, 4.905, 1.616], [2.254, 7.251, 2.32], [3.815, 0.427, 7.578]], "O": [[7.633, 8.39, 6.727], [2.097, 7.083, 8.055], [8.593, 5.61, 0.359], [8.823, 3.56, 7.532], [3.093, 3.255, 0.638], [5.226, 1.413, 0.383], [10.639, 3.113, 1.967], [10.409, 8.708, 7.12], [3.47, 6.837, 0.666], [9.32, 8.296, 1.236], [7.955, 2.673, 1.511], [10.192, 5.625, 6.521], [7.471, 5.761, 8.679], [5.569, 4.843, 0.276], [5.753, 1.09, 7.216], [0.135, 6.146, 0.92], [4.254, 4.27, 3.523], [5.155, 7.319, 9.211], [9.611, 8.501, 4.337], [4.415, 4.654, 8.573], [7.236, 5.505, 3.004], [1.978, 5.152, 2.367], [8.918, 0.31, 9.911], [9.805, 5.137, 4.007], [3.467, 2.05, 8.918], [1.524, 6.973, 4.367], [3.027, 10.008, 0.281], [6.966, 8.288, 3.537], [4.052, 7.873, 3.556], [10.33, 2.857, 5.417], [0.407, 8.52, 10.238], [8.525, 7.901, 9.752], [7.847, 3.165, 4.869], [10.236, 6.147, 9.203], [1.807, 4.782, 9.713], [1.596, 2.903, 4.337], [2.292, 5.091, 6.159], [1.138, 1.108, 0.137], [1.381, 0.333, 7.91], [7.748, 10.796, 1.439], [7.849, 10.754, 4.395], [7.66, 5.555, 5.819], [10.366, 0.137, 1.944], [6.247, 8.357, 0.623], [5.15, 10.402, 2.7], [5.288, 3.845, 6.141], [6.285, 10.028, 9.153], [3.154, 1.632, 5.993], [0.137, 0.137, 4.809], [2.266, 9.094, 5.994], [1.184, 3.148, 7.526], [3.719, 9.454, 8.346], [5.22, 9.729, 5.497], [7.031, 2.844, 9.467], [5.01, 7.018, 6.346], [8.501, 0.806, 6.887], [10.369, 3.117, 10.164], [2.563, 0.962, 2.754], [1.18, 8.947, 2.488], [5.689, 1.998, 3.858]], "W": [[9.146, 4.094, 5.885], [10.062, 7.254, 10.823], [5.367, 9.074, 3.831]]}}, "run_times": ["melt and quench on the learned potential PET-MAD-S 1.6, 2 runs (97 to 101 atoms): 2,537 to 6,902 s each on 16 vCPUs (AMD EPYC, Intel Xeon).", "melt and quench on the learned potential PET-MAD-S 1.6 (97 atoms): 5,518 s on 4 vCPUs (Intel Xeon).", "r²SCAN response to a field in our DFT code, 4 runs (97 to 101 atoms): 29 to 45 s each on one H100."]}